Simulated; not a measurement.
{"formula": "Ba2EuNbO6", "space_group": "C2/c", "property": "lattice thermal conductivity", "of": {"temperature_K": 600}, "method": {"name": "the phonons' Boltzmann equation with three-phonon, four-phonon and isotope scattering but none by spins, and wave-like tunnelling between branches, on forces from r²SCAN", "program": "The DFT code, phono3py 4.13 and FourPhonon 1.3, with our own scripts for the force constants", "known_error": "In our tests near 300 K, some in PBEsol, crystals that were too anharmonic for this method or had imaginary modes came out at 0.3 to 4 times the measured value."}, "notes": ["The crystal is taken as perfectly ordered, and any mixing of its elements on one kind of site, as in a solid solution, would usually lower the conductivity, and greatly if their masses differ widely.", "The forces are those of the ferromagnetic state that was calculated, at 0 K. Heat that the spins carry is left out, and so is their scattering of phonons. That scattering would lower the lattice's part, above all where the spins are disordered. In our test at 300 K, MnF₂, MnO and MnTe, and NiO and Fe₂O₃ with a U, came out at 0.7 to 1.4 times their measured conductivities, but Cr₂O₃ at 3.4 times.", "An element's sites are numbered in the order in which the structure lists them.", "Wavevectors q are in the reciprocal axes of the conventional cell.", "The remaining notes are on the crystal's structure and ground state.", "The crystal's structure is within 0.1 Å of space group C2/m.", "r²SCAN puts Eu's filled 4f levels too high, which narrows the gap of a compound of divalent Eu or closes it, and its volume can be 5% too small. It also binds trivalent Eu too weakly, by about 0.6 eV for each Eu atom beyond its usual error, in our test against measurement.", "Beside the open 4f shell of trivalent Ce, Eu or Yb, the gap in r²SCAN usually opens at the 4f levels, and was 4 to 8 times too narrow in our tests on five oxides.", "r²SCAN can choose the wrong magnetic order, or give one to a crystal that really has none."], "caution": "Some of these results are doubtful; see the notes after them.", "values": {"conductivity_W_per_m_K": null}, "structure": {"cell": {"a": 10.459, "b": 6, "c": 10.416, "beta": 108.93}, "sites": [["Ba", "8f", 0.1231, 0.2493, 0.6243], ["Eu", "4c", 0.25, 0.25, 0], ["Nb", "4e", 0, 0.249, 0.25], ["O", "8f", 0.1007, 0.0141, 0.3802], ["O", "8f", 0.1019, 0.484, 0.3788], ["O", "8f", 0.1428, 0.2468, 0.1606]], "relaxed_in": "r²SCAN", "starting_structure": "a calculated one from the Materials Project"}, "ground_state": {"method": "r²SCAN", "program": "dft", "energy_above_hull_meV_per_atom": 0, "magnetic_order": "ferromagnetic", "kind_of_order_is_decided_in_this_method": false}, "notes_on_the_results": {"notes": ["The conductivity isn't settled, since at 600 K the calculated widths of its phonons are on average 15.1% of their frequencies, counting none as over 100%, and we trust this perturbation theory only up to 8%. The fitted force constants give no imaginary phonon.", "The solution itself came to 1.01 W/(m K), as a mean over directions. That and the figures below may be far off, and count as no values. In our tests, crystals that were too anharmonic mostly came out at 0.4 to 0.9 times their measured conductivities, but CuI at 4 times. The force constants were fitted to the forces in 70 randomly displaced supercells, with Born charges found by perturbation theory with PBEsol+U, on the crystal as relaxed in that, with a U of 8.8 eV on Eu.", "By direction, the solution came to 1.01 W/(m K) along a, 0.99 along b and 1.02 along c, and its principal values are 0.99, 1.00 and 1.05. The lowest lies along b.", "The heat capacity is 2.56 MJ/(m³ K). In displacements as large as classical thermal motion's, the cubic forces are 23% of the harmonic ones. The strongest bonds set that figure, which says little of a loosely held atom. Over all the modes, most of which carry little heat, the phonons' widths are on average 15.1% of their frequencies. Four-phonon collisions make 31% of the scattering of those that carry the heat.", "Half of the heat is carried by phonons below 78 cm⁻¹, and nine tenths below 326, in a spectrum that reaches 769 and whose widest gap runs from 662 to 748. Half is carried by free paths of over 0.79 nm, in modes that hold 4.0% of the heat capacity. Half is carried by phonons that are faster than 1.9 km/s, and half by those that live longer than 0.53 ps. These medians follow whichever modes still carry the heat, so more scattering can raise them.", "By frequency, in steps of 50 cm⁻¹ from zero, the shares of the heat are 34, 24, 19, 6, 3, 2, 5 and 3%, with 4% above 400. By branch, counted from the lowest at each wavevector, the first 6 carry 11, 19, 14, 2, 1 and 2%, and the other 54 together 51%.", "These are the 8 modes with the largest shares of the heat on this mesh of 350 wavevectors, each with its number of equivalent wavevectors, its frequency, speed and lifetime, and their joint share: branch 3 at q = (0, 0, 1/5), ×2, 39 cm⁻¹, 5.7 km/s, 4.3 ps, 4.6%; branch 2 at q = (1/5, 0, 0), ×2, 19 cm⁻¹, 2.8 km/s, 8.9 ps, 2.4%; branch 3 at q = (1/5, 0, −1/5), ×2, 44 cm⁻¹, 5.3 km/s, 2.3 ps, 2.2%; branch 2 at q = (1/5, 0, −1/5), ×2, 24 cm⁻¹, 2.9 km/s, 7.0 ps, 2.0%; branch 3 at q = (1/5, 0, 0), ×2, 38 cm⁻¹, 5.5 km/s, 1.7 ps, 1.7%; branch 2 at q = (0, 0, 1/5), ×2, 22 cm⁻¹, 3.1 km/s, 4.6 ps, 1.5%; branch 2 at q = (0, 1/7, 1/5), ×4, 32 cm⁻¹, 2.9 km/s, 2.5 ps, 1.4%; branch 2 at q = (1/5, 1/7, −1/5), ×4, 34 cm⁻¹, 2.9 km/s, 2.1 ps, 1.1%. The modes nearest Γ also stand for the longer waves that the mesh misses, so their shares, and those of the lowest frequencies, depend on the mesh. The four-phonon rates are sampled at random, so the lifetime and share of a mode that is scattered mostly that way can be far off.", "It would be 22% higher without four-phonon scattering, the same with one isotope of each element, and 1% lower by relaxation times, which treat every collision as resisting the flow. Tunnelling between modes gives 62% of it, or 0.63 W/(m K), which is left out of the shares of the heat above. Our own correction for the longest sound waves, which phono3py's mesh samples poorly, gives 4% of the conductivity. In grains of 100 nm, whose walls scatter every phonon, it is 1.00 W/(m K), or 99% as much. That includes 0.63 W/(m K) of tunnelling, which was calculated again with the walls' scattering added to the modes' widths. Of the heat in those grains, tunnelling aside, half is carried below 82 cm⁻¹ and nine tenths below 331, and the lowest three branches carry 42%. Tunnelling isn't calculated again for the mean values without four-phonon scattering and with one isotope of each element, but is held at 0.63 W/(m K).", "By the fitted force constants, the lowest optical mode at Γ is 35 cm⁻¹, with 99% of its kinetic energy on O (44% on O2 and 41% on O1); and the lowest mode of the waves that double the cell, at q = (0, 0, 1/2), is 38 cm⁻¹, moving the atoms mostly along b, with 52% of its kinetic energy on Ba, 22% on O and 20% on Eu. Under 40 cm⁻¹ the fit can be off by tens of cm⁻¹, and can hide a weak instability. A mode can be low because its atoms are heavy, so these shares needn't show which atom is held most loosely.", "At 600 K its phonons are strongly damped. Heat then also shifts their frequencies, which is left out, and can change the value by a third or more.", "A separate calculation of its harmonic spectrum, by frozen waves, found no imaginary mode at its own wavevectors.", "The remaining notes are on the crystal's structure and ground state.", "The crystal's relaxation began in space group I4/m with 10 atoms in the primitive cell, and didn't keep that symmetry.", "Its Eu has a moment of about 6 μB, which marks it as trivalent, or nearly so. The real trivalent ion has no moment in its ground state, since its orbital moment, which is left out here, cancels its spin. r²SCAN also puts its one empty majority-spin 4f level at or just above the Fermi level, which closes any real gap or makes it far too narrow."]}, "run_times": {"this_property": ["Drawing of randomly displaced supercells: 2 s on 4 vCPUs (AMD EPYC).", "r²SCAN single point, 48 runs (spin-polarised): from 80 s (100 atoms, 3 k-points) to 17 min (100 atoms, 4 k-points) on 4 vCPUs, summing to 3.6 h.", "r²SCAN single point, 8 runs (spin-polarised): from 5 s (100 atoms, 6 k-points) to 8 s (60 atoms, 3×3×3 k-mesh) on one H100 GPU, summing to 52 s.", "r²SCAN single point, 18 runs (spin-polarised): from 36 s (60 atoms, 9 k-points) to 3.3 min (100 atoms, 6 k-points) on 16 vCPUs, summing to 27 min.", "PBEsol+U single point, 4 runs (20 atoms, spin-polarised): from 25 s (24 k-points, light settings) to 81 s (32 k-points) on 4 vCPUs, summing to 3.1 min.", "PBEsol+U search for the lowest filling of the orbitals, 2 runs (20 atoms, 12 k-points, spin-polarised, light settings): 37 s to 4.7 min each on 4 vCPUs (Intel Xeon 6975P-C).", "PBEsol+U relaxation (20 atoms, 32 k-points, spin-polarised, 6 steps): 1.9 min on 4 vCPUs (Intel Xeon 6975P-C).", "PBEsol+U relaxation (20 atoms, 140 k-points, spin-polarised, 2 steps): 6 s on one H100 GPU.", "PBEsol+U single point with band energies (20 atoms, 140 k-points, bands at 146 k-points, spin-polarised): 92 s on 16 vCPUs (Intel Xeon).", "PBEsol+U single point with band energies, 2 runs (20 atoms, 140 k-points, spin-polarised): 4 s (bands at 15 k-points) and 4 s (bands at 52 k-points) on one H100 GPU.", "PBEsol+U DFPT permittivity and Born charges with their ground state (20 atoms, 32 k-points, 144-point k-mesh for the field's response in a reduced basis, spin-polarised): 2.4 min on one H100 GPU.", "phono3py and FourPhonon, phonon Boltzmann transport with three-phonon scattering and randomly sampled four-phonon processes, after a fit of force constants to given forces (20 atoms, 350 three-phonon q-points): 5.7 min on 16 vCPUs (AMD EPYC).", "Together these used 24 vCPU-hours and 3.5 min of an H100."]}}